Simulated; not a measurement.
{"formula": "Sr2Cu7", "space_group": "R-3m", "property": "relaxed structure and formation energy", "method": {"name": "r²SCAN", "program": "dft", "known_error": "On alloys and other crystals with few anions or none in our tests, it missed measured formation enthalpies by 0.05 eV per atom and volumes by 1.5% on average. Its competing phases and elements may have used any of our builds. Put on one zero, their energies agreed within 0.13 meV per atom in nine of ten, but about one magnetic run in fifty ended in another state."}, "notes": ["A learned potential took the relaxation's first steps, and DFT finished it. No distortion of lower symmetry was looked for, except any that an order of spins or orbitals brings, so the crystal may be unstable against one.", "The hull is built from a list of measured and predicted phases of these elements, in the same method. Most of those were relaxed by a learned potential and then loosely by DFT, which in a few left the potential's cell as it was.", "In our tests the cohesive energies of 22 transition metals missed by 0.4 eV per atom on average, and a compound carries its elements' errors in proportion.", "The states at the Fermi level are averaged over about 0.1 eV.", "A label such as Sr1 counts that element's sites, in the structure's order.", "The formation energy is relative to fcc Sr (ferromagnetic in r²SCAN, unlike the real metal; the moments lower that metal by about 8 meV per Sr atom) and fcc Cu.", "Our list of phases has no other structure of this formula, so none was compared."], "structure": {"cell": {"a": 5.31, "c": 37.046}, "sites": [["Sr", "6c", 0, 0, 0.3512], ["Sr", "6c", 0, 0, 0.449], ["Cu", "3a", 0, 0, 0], ["Cu", "6c", 0, 0, 0.114], ["Cu", "6c", 0, 0, 0.2208], ["Cu", "9d", 0.5, 0, 0.5], ["Cu", "18h", 0.163, 0.837, 0.9398]], "relaxed_in": "r²SCAN", "before_relaxation": {"source": "a guess, made by putting other elements into a known structure and scaling its cell", "space_group": "R-3m", "cell": {"a": 5.293, "c": 37.913}, "sites": [["Sr", "6c", 0, 0, 0.3515], ["Sr", "6c", 0, 0, 0.4488], ["Cu", "3a", 0, 0, 0], ["Cu", "6c", 0, 0, 0.1124], ["Cu", "6c", 0, 0, 0.2215], ["Cu", "9d", 0.5, 0, 0.5], ["Cu", "18h", 0.1664, 0.8336, 0.9423]]}}, "values": {"formation_energy_eV_per_atom": -0.002, "energy_above_hull_meV_per_atom": 56, "cohesive_energy_eV_per_atom": 3.43, "band_gap_eV": 0.0, "states_at_fermi_level_per_eV_per_atom": 0.41, "unenhanced_sommerfeld_coefficient_mJ_per_K2_per_mol_of_atoms": 0.97, "density_g_per_cm3": 6.83, "volume_Å3_per_atom": 16.75, "magnetic_order": "none", "dimensions_of_bonding": 3, "is_polar": false, "nearest_neighbours_Å": {"Cu–Cu": 2.48, "Sr–Cu": 3.07}, "neighbours": {"Sr1": "12 Cu (6 at 3.09, 3 at 3.14 and 3 at 3.29 Å) and 4 Sr (3 at 3.34 and 1 at 3.62 Å)", "Sr2": "18 Cu (6 at 3.07, 6 at 3.26 and 6 at 3.36 Å) and 2 Sr at 3.62 and 3.78 Å", "Cu1": "6 Cu at 2.69 Å and 6 Sr at 3.14 Å [icosahedron]", "Cu2 and Cu3": "9 Cu (6 at 2.48 to 2.52 and 3 at 3.07 Å) and 3 Sr at 3.07 Å", "Cu4": "8 Cu (2 at 2.48, 2 at 2.52 and 4 at 2.65 Å) and 4 Sr at 3.26 Å [icosahedron]", "Cu5": "7 Cu at 2.49 to 2.71 Å and 5 Sr (2 at 3.09, 1 at 3.29 and 2 at 3.36 Å) [icosahedron]"}, "lowest_mixture_of_other_formulas": [{"formula": "SrCu3", "space_group": "R-3m", "share_of_atoms": 0.844, "formation_energy_eV_per_atom": -0.062, "structure_is_from": "OQMD"}, {"formula": "SrCu13", "space_group": "Fm-3c", "share_of_atoms": 0.156, "formation_energy_eV_per_atom": -0.031, "structure_is_by_analogy": true}], "energy_above_that_mixture_meV_per_atom": 56}, "notes_on_the_results": {"notes": ["No lower state came from starting with parallel spins."]}, "run_times": {"relaxation_and_ground_state": ["The learned potential PET-MAD, first guess at the structure, which DFT may not use (18 atoms): 15 s on 4 vCPUs (AMD EPYC).", "r²SCAN single point, 2 runs (18 atoms): 17 s (121 k-points, light settings) and 31 s (49 k-points, spin-polarised) on 4 vCPUs (Intel Xeon).", "r²SCAN single point, 3 runs (18 atoms): from 14 s to 17 s (both of those: 121 k-points, spin-polarised, light settings) on 16 vCPUs (Intel Xeon), summing to 46 s.", "r²SCAN relaxation, 2 runs (18 atoms): 17 s (144 k-points, 5 steps) and 27 s (392 k-points, 4 steps) on 16 vCPUs (Intel Xeon).", "r²SCAN single point with band energies (18 atoms, 200 k-points, bands at 88 k-points): 91 s on 16 vCPUs (Intel Xeon).", "Together these used 52 vCPU-minutes."]}}